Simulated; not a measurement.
{"formula": "GdFeO3", "space_group": "Pnma", "property": "the electronic and static permittivities, Born charges and optical vibrations at Γ", "method": {"name": "the dielectric response, starting from the crystal as relaxed in r²SCAN+rVV10", "program": "our DFT code", "run_in": "PBEsol+U", "as_run": ["Perturbation theory here doesn't take r²SCAN+rVV10 with spin, so the crystal was relaxed again in PBEsol+U, with a U of 3.5 eV on Fe. Its cell is then 0.2% larger, and its gap on the k-mesh is 2.03 eV."], "in_general": "Perturbation theory gives the electronic permittivity and Born charges, without dispersion corrections. Where it can't take the ground state's functional, the crystal is relaxed in another. Harmonic vibrations give the ions' part. Against measurements, r²SCAN's electronic permittivity was typically 5% off (HSE06's 2%), at worst 31% high or 66% low, and the top frequency 3%. Across 120 crystals, r²SCAN's static permittivity was typically 4% off below 20, and 21% above. Our DFT code gives the electrons' response and force constants. A repeat uses VASP. Our own scripts take slopes where VASP gives only forces or Berry phases, impose symmetry and sum rules, find the modes, and apply Gonze and Lee's formulas.", "caveats": ["In our tests on other crystals, without a U, PBEsol's electronic permittivity was typically 10% above measurement, and more at narrow gaps."]}, "notes": ["Our DFT code calculated the response to a field and the vibrations at Γ by perturbation theory in PBEsol+U, for the relaxed crystal, in its magnetic order and averaged over that order's domains."], "values": {"electronic_permittivity": 6.77, "static_permittivity": 29.6, "refractive_index": 2.601, "birefringence": 0.068, "lowest_optical_vibration_at_Γ_in_cm⁻¹": 78, "highest_vibration_at_Γ_without_the_longitudinal_shift_in_cm⁻¹": 621, "highest_vibration_at_Γ_with_the_longitudinal_shift_in_cm⁻¹": 621}, "structure": {"cell": {"a": 5.602, "b": 7.632, "c": 5.316}, "sites": [["Gd", "4c", 0.0652, 0.25, 0.4831], ["Fe", "4a", 0, 0, 0], ["O", "4c", 0.4672, 0.25, 0.6022], ["O", "8d", 0.1984, 0.5529, 0.6962]], "relaxed_in": "r²SCAN+rVV10", "starting_structure": "a measured one from the Crystallography Open Database"}, "notes_on_the_results": {"notes": ["Perturbation theory here doesn't take r²SCAN+rVV10 with spin, so the crystal was relaxed again in PBEsol+U, with a U of 3.5 eV on Fe. Its cell is then 0.2% larger, and its gap on the k-mesh is 2.03 eV. In our tests on other crystals, without a U, PBEsol's electronic permittivity was typically 10% above measurement, and more at narrow gaps.", "Electronic permittivity ε∞, with the ions held: 6.97 along a, 6.61 along b and 6.72 along c, with a mean of 6.77. Well below the gap and above the vibrations, the mean gives a refractive index of 2.601, and the birefringence is 0.068.", "Born charges in e, as means over directions: Gd +4.04, Fe +4.12, O1 −2.74 (principal values −3.31, −2.91 and −1.99), O2 −2.71 (principal values −3.45, −2.44 and −2.23).", "Static permittivity, with the ions free and the cell held: 28.3 along a, 29.9 along b and 30.7 along c, with a mean of 29.6. Of the 22.9 that the ions add to the mean, 3.35 comes from the vibration at 239 cm⁻¹ (kinetic energy 63% Fe and 35% O), 2.93 from that at 296 cm⁻¹ (61% Fe and 36% O) and 2.86 from that at 230 cm⁻¹ (54% O and 44% Fe). The lowest vibration that adds 0.1 or more is at 153 cm⁻¹ (34% Fe, 33% Gd and 33% O), and adds 2.40. The polar vibrations' mean frequency, weighted by what each adds and taken over inverse squares, is 220 cm⁻¹.", "Optical vibrations at Γ, without the longitudinal shift, run from 78 to 621 cm⁻¹, and number 57. The lowest one's kinetic energy is 82% Gd and 10% O, and the highest one's 100% O. With the field that a long polar wave brings, the polar vibrations reach 605 cm⁻¹ at most, so the highest frequency is still the 621 of one that isn't polar."]}, "run_times": {"this_calculation": ["Our DFT code, PBEsol+U single point (20 atoms, 36 k-points, spin-polarised): 25 s on 4 vCPUs (AMD EPYC).", "Our DFT code, PBEsol+U single point (20 atoms, 180 k-points, spin-polarised): 37 s on 16 vCPUs (AMD EPYC).", "Our DFT code, PBEsol+U relaxation (20 atoms, 36 k-points, spin-polarised, 7 steps): 2.0 min on 16 vCPUs (Intel Xeon).", "Our DFT code, PBEsol+U single point with band energies, 2 runs (20 atoms, 180 k-points, spin-polarised): 44 s (bands at 5 k-points) and 64 s (bands at 102 k-points) on 16 vCPUs (AMD EPYC).", "Our DFT code, PBEsol+U DFPT Γ-point phonons, permittivity and Born charges with their ground state (20 atoms, 72 k-points, 288-point k-mesh for the field's response in a reduced basis, spin-polarised): 30 min on 16 vCPUs (AMD EPYC).", "Together these used 9.3 vCPU-hours."]}}